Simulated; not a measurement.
{"series": "Core levels after adsorption of Mo(CO)6 on the metals, nitrides and oxides that meet in selective deposition", "what_changes": "the surface", "about": "These values are gathered from the members' own records, and the series may have further members that aren't given here. A pair of members is compared in the methods that have both. The methods disagree on it if two put it in opposite orders, each by more than any stated margin, and it's otherwise too close to tell if one is within that margin. Signs are counted likewise. A percentage is null where the mean size is within the margin. Agreement between methods doesn't show that they're right.", "quantities": [{"quantity": "Mo 3d5/2 binding energy from the Fermi level, in eV", "methods_and_checks": ["Plane-wave PAW DFT in VASP 6.6.1, as the difference of total energies with and without a core hole, corrected on a surface for the hole's periodic images. Each functional takes the same structure, which r²SCAN+rVV10 in our DFT code relaxed, mostly from a learned potential's proposal. Each element's binding energies are tied to one measured line, so the functionals' agreement on their size shows little, and it's their changes between members that test them. The runs have a frozen core, and on our test molecules r²SCAN's 2p shifts of Al, Si, P and S were on average 6 to 7% larger than all-electron PySCF's, by up to 0.6 eV, and some metals' were off by as large a share or more. A small shift whose initial- and final-state parts nearly cancel can be off by a larger one. A member with unlike atoms of an element gives the sort that its note names. Unless the quantity names an element, that atom can be of another element from one member to the next, as the one that binds comes first. Outside metals each face has its own zero, its vacuum level, so a change of binding energy between faces includes that of their potentials, and spectra wouldn't show it as it stands. Members can differ in their site and coverage, and their own records have the known errors."], "members": [{"member": "bare Co(0001)", "note": "", "r²SCAN": 227.86, "RPBE": 227.89, "PBEsol": 227.84}, {"member": "bare Mo(110)", "note": "", "r²SCAN": 228.05, "RPBE": 228.06, "PBEsol": 228.02}, {"member": "Mo(110), with half a layer of O in threefold hollows (2×1)", "note": "", "r²SCAN": 227.92, "RPBE": 227.95, "PBEsol": 227.88}, {"member": "bare W(110)", "note": "", "r²SCAN": 227.89, "RPBE": 227.9, "PBEsol": 227.85}, {"member": "bare TiN(100)", "note": "", "r²SCAN": 228.78, "RPBE": 228.69, "PBEsol": 228.61}], "agreement": {"margin": 0.1, "all methods": {"on_each_member's_sign": {"agree": 5, "disagree": 0}, "on_each_pair's_order": {"agree": 7, "disagree": 0, "too_close_to_tell": 3}}, "RPBE against r²SCAN": {"on_each_member's_sign": {"agree": 5, "disagree": 0}, "on_each_pair's_order": {"agree": 7, "disagree": 0, "too_close_to_tell": 3}, "mean_difference": -0.002, "mean_absolute_difference_as_percent_of_the_mean_size": 0.0, "mean_absolute_difference_in_changes_between_members_as_percent_of_their_mean_size": 13.0}, "PBEsol against r²SCAN": {"on_each_member's_sign": {"agree": 5, "disagree": 0}, "on_each_pair's_order": {"agree": 7, "disagree": 0, "too_close_to_tell": 3}, "mean_difference": -0.06, "mean_absolute_difference_as_percent_of_the_mean_size": 0.0, "mean_absolute_difference_in_changes_between_members_as_percent_of_their_mean_size": 15.5}}}, {"quantity": "shift from free Mo(CO)6's Mo bonded to 6 C, in eV", "methods_and_checks": ["Plane-wave PAW DFT in VASP 6.6.1, as the difference of total energies with and without a core hole, corrected on a surface for the hole's periodic images. Each functional takes the same structure, which r²SCAN+rVV10 in our DFT code relaxed, mostly from a learned potential's proposal. Each element's binding energies are tied to one measured line, so the functionals' agreement on their size shows little, and it's their changes between members that test them. The runs have a frozen core, and on our test molecules r²SCAN's 2p shifts of Al, Si, P and S were on average 6 to 7% larger than all-electron PySCF's, by up to 0.6 eV, and some metals' were off by as large a share or more. A small shift whose initial- and final-state parts nearly cancel can be off by a larger one. A member with unlike atoms of an element gives the sort that its note names. Unless the quantity names an element, that atom can be of another element from one member to the next, as the one that binds comes first. Outside metals each face has its own zero, its vacuum level, so a change of binding energy between faces includes that of their potentials, and spectra wouldn't show it as it stands. Members can differ in their site and coverage, and their own records have the known errors."], "members": [{"member": "bare Co(0001)", "note": "", "r²SCAN": -1.97, "RPBE": -2.04, "PBEsol": -1.85}, {"member": "bare Mo(110)", "note": "", "r²SCAN": -2.16, "RPBE": -2.2, "PBEsol": -2.03}, {"member": "Mo(110), with half a layer of O in threefold hollows (2×1)", "note": "", "r²SCAN": -1.83, "RPBE": -1.86, "PBEsol": -1.75}, {"member": "bare W(110)", "note": "", "r²SCAN": -2.05, "RPBE": -2.13, "PBEsol": -2.02}, {"member": "bare TiN(100)", "note": "", "r²SCAN": -3.36, "RPBE": -3.39, "PBEsol": -3.28}, {"member": "hydroxylated monoclinic HfO₂(-111), with 2.3 terminal OH and 2.3 bridging OH per nm²", "note": "", "r²SCAN": -1.6, "HSE06": -1.53, "PBEsol": -1.66}, {"member": "amorphous SiO₂ with 4.1 OH per nm²", "note": "", "r²SCAN": -0.51, "HSE06": -0.51, "PBEsol": -0.56}], "agreement": {"margin": 0.1, "all methods": {"on_each_member's_sign": {"agree": 7, "disagree": 0}, "on_each_pair's_order": {"agree": 17, "disagree": 0, "too_close_to_tell": 4}}, "PBEsol against r²SCAN": {"on_each_member's_sign": {"agree": 7, "disagree": 0}, "on_each_pair's_order": {"agree": 17, "disagree": 0, "too_close_to_tell": 4}, "mean_difference": 0.0471, "mean_absolute_difference_as_percent_of_the_mean_size": 4.1, "mean_absolute_difference_in_changes_between_members_as_percent_of_their_mean_size": 9.7}, "RPBE against r²SCAN": {"on_each_member's_sign": {"agree": 5, "disagree": 0}, "on_each_pair's_order": {"agree": 8, "disagree": 0, "too_close_to_tell": 2}, "mean_difference": -0.05, "mean_absolute_difference_as_percent_of_the_mean_size": 2.2, "mean_absolute_difference_in_changes_between_members_as_percent_of_their_mean_size": 4.3}, "HSE06 against r²SCAN": {"on_each_member's_sign": {"agree": 2, "disagree": 0}, "on_each_pair's_order": {"agree": 1, "disagree": 0}, "mean_difference": 0.035, "mean_absolute_difference_as_percent_of_the_mean_size": 3.3, "mean_absolute_difference_in_changes_between_members_as_percent_of_their_mean_size": 6.4}}}, {"quantity": "O 1s binding energy from the Fermi level, in eV", "methods_and_checks": ["Plane-wave PAW DFT in VASP 6.6.1, as the difference of total energies with and without a core hole, corrected on a surface for the hole's periodic images. Each functional takes the same structure, which r²SCAN+rVV10 in our DFT code relaxed, mostly from a learned potential's proposal. Each element's binding energies are tied to one measured line, so the functionals' agreement on their size shows little, and it's their changes between members that test them. The runs have a frozen core, and on our test molecules r²SCAN's 2p shifts of Al, Si, P and S were on average 6 to 7% larger than all-electron PySCF's, by up to 0.6 eV, and some metals' were off by as large a share or more. A small shift whose initial- and final-state parts nearly cancel can be off by a larger one. A member with unlike atoms of an element gives the sort that its note names. Unless the quantity names an element, that atom can be of another element from one member to the next, as the one that binds comes first. Outside metals each face has its own zero, its vacuum level, so a change of binding energy between faces includes that of their potentials, and spectra wouldn't show it as it stands. Members can differ in their site and coverage, and their own records have the known errors."], "members": [{"member": "bare Co(0001)", "note": "", "r²SCAN": 530.78, "RPBE": 530.79, "PBEsol": 530.92}, {"member": "bare Mo(110)", "note": "", "r²SCAN": 531.15, "RPBE": 531.2, "PBEsol": 531.37}, {"member": "Mo(110), with half a layer of O in threefold hollows (2×1)", "note": "", "r²SCAN": 532.15, "RPBE": 532.12, "PBEsol": 532.29}, {"member": "bare W(110)", "note": "", "r²SCAN": 531.36, "RPBE": 531.41, "PBEsol": 531.59}, {"member": "bare TiN(100)", "note": "", "r²SCAN": 533.01, "RPBE": 532.85, "PBEsol": 532.97}], "agreement": {"margin": 0.1, "all methods": {"on_each_member's_sign": {"agree": 5, "disagree": 0}, "on_each_pair's_order": {"agree": 10, "disagree": 0}}, "RPBE against r²SCAN": {"on_each_member's_sign": {"agree": 5, "disagree": 0}, "on_each_pair's_order": {"agree": 10, "disagree": 0}, "mean_difference": -0.016, "mean_absolute_difference_as_percent_of_the_mean_size": 0.0, "mean_absolute_difference_in_changes_between_members_as_percent_of_their_mean_size": 9.2}, "PBEsol against r²SCAN": {"on_each_member's_sign": {"agree": 5, "disagree": 0}, "on_each_pair's_order": {"agree": 10, "disagree": 0}, "mean_difference": 0.138, "mean_absolute_difference_as_percent_of_the_mean_size": 0.0, "mean_absolute_difference_in_changes_between_members_as_percent_of_their_mean_size": 11.4}}}, {"quantity": "shift from free Mo(CO)6's O bonded to C, in eV", "methods_and_checks": ["Plane-wave PAW DFT in VASP 6.6.1, as the difference of total energies with and without a core hole, corrected on a surface for the hole's periodic images. Each functional takes the same structure, which r²SCAN+rVV10 in our DFT code relaxed, mostly from a learned potential's proposal. Each element's binding energies are tied to one measured line, so the functionals' agreement on their size shows little, and it's their changes between members that test them. The runs have a frozen core, and on our test molecules r²SCAN's 2p shifts of Al, Si, P and S were on average 6 to 7% larger than all-electron PySCF's, by up to 0.6 eV, and some metals' were off by as large a share or more. A small shift whose initial- and final-state parts nearly cancel can be off by a larger one. A member with unlike atoms of an element gives the sort that its note names. Unless the quantity names an element, that atom can be of another element from one member to the next, as the one that binds comes first. Outside metals each face has its own zero, its vacuum level, so a change of binding energy between faces includes that of their potentials, and spectra wouldn't show it as it stands. Members can differ in their site and coverage, and their own records have the known errors."], "members": [{"member": "bare Co(0001)", "note": "", "r²SCAN": -3.99, "RPBE": -3.99, "PBEsol": -3.77}, {"member": "bare Mo(110)", "note": "", "r²SCAN": -4.0, "RPBE": -3.93, "PBEsol": -3.68}, {"member": "Mo(110), with half a layer of O in threefold hollows (2×1)", "note": "", "r²SCAN": -2.54, "RPBE": -2.54, "PBEsol": -2.35}, {"member": "bare W(110)", "note": "", "r²SCAN": -3.51, "RPBE": -3.47, "PBEsol": -3.29}, {"member": "bare TiN(100)", "note": "", "r²SCAN": -4.07, "RPBE": -4.09, "PBEsol": -3.92}, {"member": "hydroxylated monoclinic HfO₂(-111), with 2.3 terminal OH and 2.3 bridging OH per nm²", "note": "", "r²SCAN": -2.15, "HSE06": -2.18, "PBEsol": -2.16}, {"member": "amorphous SiO₂ with 4.1 OH per nm²", "note": "", "r²SCAN": -0.59, "HSE06": -0.6, "PBEsol": -0.63}], "agreement": {"margin": 0.1, "all methods": {"on_each_member's_sign": {"agree": 7, "disagree": 0}, "on_each_pair's_order": {"agree": 18, "disagree": 0, "too_close_to_tell": 3}}, "PBEsol against r²SCAN": {"on_each_member's_sign": {"agree": 7, "disagree": 0}, "on_each_pair's_order": {"agree": 18, "disagree": 0, "too_close_to_tell": 3}, "mean_difference": 0.15, "mean_absolute_difference_as_percent_of_the_mean_size": 5.5, "mean_absolute_difference_in_changes_between_members_as_percent_of_their_mean_size": 10.3}, "RPBE against r²SCAN": {"on_each_member's_sign": {"agree": 5, "disagree": 0}, "on_each_pair's_order": {"agree": 7, "disagree": 0, "too_close_to_tell": 3}, "mean_difference": 0.018, "mean_absolute_difference_as_percent_of_the_mean_size": 0.7, "mean_absolute_difference_in_changes_between_members_as_percent_of_their_mean_size": 6.2}, "HSE06 against r²SCAN": {"on_each_member's_sign": {"agree": 2, "disagree": 0}, "on_each_pair's_order": {"agree": 1, "disagree": 0}, "mean_difference": -0.02, "mean_absolute_difference_as_percent_of_the_mean_size": 1.5, "mean_absolute_difference_in_changes_between_members_as_percent_of_their_mean_size": 1.3}}}, {"quantity": "C 1s binding energy from the Fermi level, in eV", "methods_and_checks": ["Plane-wave PAW DFT in VASP 6.6.1, as the difference of total energies with and without a core hole, corrected on a surface for the hole's periodic images. Each functional takes the same structure, which r²SCAN+rVV10 in our DFT code relaxed, mostly from a learned potential's proposal. Each element's binding energies are tied to one measured line, so the functionals' agreement on their size shows little, and it's their changes between members that test them. The runs have a frozen core, and on our test molecules r²SCAN's 2p shifts of Al, Si, P and S were on average 6 to 7% larger than all-electron PySCF's, by up to 0.6 eV, and some metals' were off by as large a share or more. A small shift whose initial- and final-state parts nearly cancel can be off by a larger one. A member with unlike atoms of an element gives the sort that its note names. Unless the quantity names an element, that atom can be of another element from one member to the next, as the one that binds comes first. Outside metals each face has its own zero, its vacuum level, so a change of binding energy between faces includes that of their potentials, and spectra wouldn't show it as it stands. Members can differ in their site and coverage, and their own records have the known errors."], "members": [{"member": "bare Co(0001)", "note": "", "r²SCAN": 285.13, "RPBE": 285.17, "PBEsol": 285.38}, {"member": "bare Mo(110)", "note": "", "r²SCAN": 284.46, "RPBE": 284.51, "PBEsol": 284.74}, {"member": "Mo(110), with half a layer of O in threefold hollows (2×1)", "note": "", "r²SCAN": 284.47, "RPBE": 284.52, "PBEsol": 284.76}, {"member": "bare W(110)", "note": "", "r²SCAN": 284.5, "RPBE": 284.58, "PBEsol": 284.8}, {"member": "bare TiN(100)", "note": "", "r²SCAN": 284.58, "RPBE": 284.55, "PBEsol": 284.79}], "agreement": {"margin": 0.1, "all methods": {"on_each_member's_sign": {"agree": 5, "disagree": 0}, "on_each_pair's_order": {"agree": 4, "disagree": 0, "too_close_to_tell": 6}}, "RPBE against r²SCAN": {"on_each_member's_sign": {"agree": 5, "disagree": 0}, "on_each_pair's_order": {"agree": 4, "disagree": 0, "too_close_to_tell": 6}, "mean_difference": 0.038, "mean_absolute_difference_as_percent_of_the_mean_size": 0.0, "mean_absolute_difference_in_changes_between_members_as_percent_of_their_mean_size": 15.9}, "PBEsol against r²SCAN": {"on_each_member's_sign": {"agree": 5, "disagree": 0}, "on_each_pair's_order": {"agree": 4, "disagree": 0, "too_close_to_tell": 6}, "mean_difference": 0.266, "mean_absolute_difference_as_percent_of_the_mean_size": 0.1, "mean_absolute_difference_in_changes_between_members_as_percent_of_their_mean_size": 15.2}}}, {"quantity": "shift from free Mo(CO)6's C bonded to O and Mo, in eV", "methods_and_checks": ["Plane-wave PAW DFT in VASP 6.6.1, as the difference of total energies with and without a core hole, corrected on a surface for the hole's periodic images. Each functional takes the same structure, which r²SCAN+rVV10 in our DFT code relaxed, mostly from a learned potential's proposal. Each element's binding energies are tied to one measured line, so the functionals' agreement on their size shows little, and it's their changes between members that test them. The runs have a frozen core, and on our test molecules r²SCAN's 2p shifts of Al, Si, P and S were on average 6 to 7% larger than all-electron PySCF's, by up to 0.6 eV, and some metals' were off by as large a share or more. A small shift whose initial- and final-state parts nearly cancel can be off by a larger one. A member with unlike atoms of an element gives the sort that its note names. Unless the quantity names an element, that atom can be of another element from one member to the next, as the one that binds comes first. Outside metals each face has its own zero, its vacuum level, so a change of binding energy between faces includes that of their potentials, and spectra wouldn't show it as it stands. Members can differ in their site and coverage, and their own records have the known errors."], "members": [{"member": "bare Co(0001)", "note": "", "r²SCAN": -3.26, "RPBE": -3.1, "PBEsol": -2.91}, {"member": "bare Mo(110)", "note": "", "r²SCAN": -4.31, "RPBE": -4.1, "PBEsol": -3.92}, {"member": "Mo(110), with half a layer of O in threefold hollows (2×1)", "note": "", "r²SCAN": -3.84, "RPBE": -3.64, "PBEsol": -3.48}, {"member": "bare W(110)", "note": "", "r²SCAN": -3.98, "RPBE": -3.79, "PBEsol": -3.69}, {"member": "bare TiN(100)", "note": "", "r²SCAN": -6.12, "RPBE": -5.88, "PBEsol": -5.71}, {"member": "hydroxylated monoclinic HfO₂(-111), with 2.3 terminal OH and 2.3 bridging OH per nm²", "note": "Its energy was slow to settle, probably as electrons drifted into a level that the hole pulls down, so every functional's value may include some or all of that transfer.", "r²SCAN": -1.23, "HSE06": -1.29, "PBEsol": -1.24}, {"member": "amorphous SiO₂ with 4.1 OH per nm²", "note": "", "r²SCAN": -0.61, "HSE06": -0.6, "PBEsol": -0.66}], "agreement": {"margin": 0.1, "all methods": {"on_each_member's_sign": {"agree": 7, "disagree": 0}, "on_each_pair's_order": {"agree": 21, "disagree": 0}}, "PBEsol against r²SCAN": {"on_each_member's_sign": {"agree": 7, "disagree": 0}, "on_each_pair's_order": {"agree": 21, "disagree": 0}, "mean_difference": 0.249, "mean_absolute_difference_as_percent_of_the_mean_size": 8.0, "mean_absolute_difference_in_changes_between_members_as_percent_of_their_mean_size": 9.6}, "RPBE against r²SCAN": {"on_each_member's_sign": {"agree": 5, "disagree": 0}, "on_each_pair's_order": {"agree": 10, "disagree": 0}, "mean_difference": 0.2, "mean_absolute_difference_as_percent_of_the_mean_size": 4.6, "mean_absolute_difference_in_changes_between_members_as_percent_of_their_mean_size": 2.9}, "HSE06 against r²SCAN": {"on_each_member's_sign": {"agree": 2, "disagree": 0}, "on_each_pair's_order": {"agree": 1, "disagree": 0}, "mean_difference": -0.025, "mean_absolute_difference_as_percent_of_the_mean_size": 3.8, "mean_absolute_difference_in_changes_between_members_as_percent_of_their_mean_size": 11.3}}}, {"quantity": "shift from the substrate's own line, of a surface atom that the species has changed, in eV", "methods_and_checks": ["Plane-wave PAW DFT in VASP 6.6.1, as the difference of total energies with and without a core hole, corrected on a surface for the hole's periodic images. Each functional takes the same structure, which r²SCAN+rVV10 in our DFT code relaxed, mostly from a learned potential's proposal. Each element's binding energies are tied to one measured line, so the functionals' agreement on their size shows little, and it's their changes between members that test them. The runs have a frozen core, and on our test molecules r²SCAN's 2p shifts of Al, Si, P and S were on average 6 to 7% larger than all-electron PySCF's, by up to 0.6 eV, and some metals' were off by as large a share or more. A small shift whose initial- and final-state parts nearly cancel can be off by a larger one. A member with unlike atoms of an element gives the sort that its note names. Unless the quantity names an element, that atom can be of another element from one member to the next, as the one that binds comes first. Outside metals each face has its own zero, its vacuum level, so a change of binding energy between faces includes that of their potentials, and spectra wouldn't show it as it stands. Members can differ in their site and coverage, and their own records have the known errors."], "members": [{"member": "bare Co(0001)", "note": "2p3/2 of surface Co bonded to 9 Co, and to C and Mo of the species; its own record has a doubt; its sort is unchecked against measurements", "r²SCAN": -0.01, "RPBE": 0.01, "PBEsol": -0.01}, {"member": "bare Mo(110)", "note": "3d5/2 of surface Mo bonded to 10 Mo, and to 2 C of the species; its own record has a doubt; its sort is unchecked against measurements", "r²SCAN": -0.31, "RPBE": -0.31, "PBEsol": -0.32}, {"member": "Mo(110), with half a layer of O in threefold hollows (2×1)", "note": "3d5/2 of surface Mo bonded to O and 10 Mo, and to C of the species; its sort is unchecked against measurements", "r²SCAN": 0.1, "RPBE": 0.08, "PBEsol": 0.08}, {"member": "bare W(110)", "note": "4f7/2 of surface W bonded to 10 W, and to O and C of the species; its sort is unchecked against measurements", "r²SCAN": -0.04, "RPBE": -0.04, "PBEsol": -0.04}, {"member": "bare TiN(100)", "note": "2p3/2 of surface Ti bonded to 5 N, and to O of the species; its sort is unchecked against measurements", "r²SCAN": 0.21, "RPBE": 0.16, "PBEsol": 0.16}, {"member": "hydroxylated monoclinic HfO₂(-111), with 2.3 terminal OH and 2.3 bridging OH per nm²", "note": "4f7/2 of surface Hf bonded to 6 O, and to O of the species; its sort is unchecked against measurements", "r²SCAN": 0.08, "HSE06": 0.1, "PBEsol": 0.07}], "agreement": {"margin": 0.1, "all methods": {"on_each_member's_sign": {"agree": 2, "disagree": 0, "too_close_to_tell": 4}, "on_each_pair's_order": {"agree": 9, "disagree": 0, "too_close_to_tell": 6}}, "PBEsol against r²SCAN": {"on_each_member's_sign": {"agree": 2, "disagree": 0, "too_close_to_tell": 4}, "on_each_pair's_order": {"agree": 9, "disagree": 0, "too_close_to_tell": 6}, "mean_difference": -0.015, "mean_absolute_difference_as_percent_of_the_mean_size": 12.0, "mean_absolute_difference_in_changes_between_members_as_percent_of_their_mean_size": 10.0}, "RPBE against r²SCAN": {"on_each_member's_sign": {"agree": 2, "disagree": 0, "too_close_to_tell": 3}, "on_each_pair's_order": {"agree": 7, "disagree": 0, "too_close_to_tell": 3}, "mean_difference": -0.01, "mean_absolute_difference_as_percent_of_the_mean_size": 13.4, "mean_absolute_difference_in_changes_between_members_as_percent_of_their_mean_size": 13.6}}}, {"quantity": "Mo 3d5/2 binding energy from the clean face's vacuum level, in eV", "methods_and_checks": ["Plane-wave PAW DFT in VASP 6.6.1, as the difference of total energies with and without a core hole, corrected on a surface for the hole's periodic images. Each functional takes the same structure, which r²SCAN+rVV10 in our DFT code relaxed, mostly from a learned potential's proposal. Each element's binding energies are tied to one measured line, so the functionals' agreement on their size shows little, and it's their changes between members that test them. The runs have a frozen core, and on our test molecules r²SCAN's 2p shifts of Al, Si, P and S were on average 6 to 7% larger than all-electron PySCF's, by up to 0.6 eV, and some metals' were off by as large a share or more. A small shift whose initial- and final-state parts nearly cancel can be off by a larger one. A member with unlike atoms of an element gives the sort that its note names. Unless the quantity names an element, that atom can be of another element from one member to the next, as the one that binds comes first. Outside metals each face has its own zero, its vacuum level, so a change of binding energy between faces includes that of their potentials, and spectra wouldn't show it as it stands. Members can differ in their site and coverage, and their own records have the known errors."], "members": [{"member": "hydroxylated monoclinic HfO₂(-111), with 2.3 terminal OH and 2.3 bridging OH per nm²", "note": "", "r²SCAN": 233.25, "HSE06": 233.31, "PBEsol": 233.13}, {"member": "amorphous SiO₂ with 4.1 OH per nm²", "note": "", "r²SCAN": 234.33, "HSE06": 234.34, "PBEsol": 234.23}], "agreement": {"margin": 0.1, "all methods": {"on_each_member's_sign": {"agree": 2, "disagree": 0}, "on_each_pair's_order": {"agree": 1, "disagree": 0}}, "HSE06 against r²SCAN": {"on_each_member's_sign": {"agree": 2, "disagree": 0}, "on_each_pair's_order": {"agree": 1, "disagree": 0}, "mean_difference": 0.035, "mean_absolute_difference_as_percent_of_the_mean_size": 0.0, "mean_absolute_difference_in_changes_between_members_as_percent_of_their_mean_size": 4.6}, "PBEsol against r²SCAN": {"on_each_member's_sign": {"agree": 2, "disagree": 0}, "on_each_pair's_order": {"agree": 1, "disagree": 0}, "mean_difference": -0.11, "mean_absolute_difference_as_percent_of_the_mean_size": 0.0, "mean_absolute_difference_in_changes_between_members_as_percent_of_their_mean_size": 1.9}}}, {"quantity": "O 1s binding energy from the clean face's vacuum level, in eV", "methods_and_checks": ["Plane-wave PAW DFT in VASP 6.6.1, as the difference of total energies with and without a core hole, corrected on a surface for the hole's periodic images. Each functional takes the same structure, which r²SCAN+rVV10 in our DFT code relaxed, mostly from a learned potential's proposal. Each element's binding energies are tied to one measured line, so the functionals' agreement on their size shows little, and it's their changes between members that test them. The runs have a frozen core, and on our test molecules r²SCAN's 2p shifts of Al, Si, P and S were on average 6 to 7% larger than all-electron PySCF's, by up to 0.6 eV, and some metals' were off by as large a share or more. A small shift whose initial- and final-state parts nearly cancel can be off by a larger one. A member with unlike atoms of an element gives the sort that its note names. Unless the quantity names an element, that atom can be of another element from one member to the next, as the one that binds comes first. Outside metals each face has its own zero, its vacuum level, so a change of binding energy between faces includes that of their potentials, and spectra wouldn't show it as it stands. Members can differ in their site and coverage, and their own records have the known errors."], "members": [{"member": "hydroxylated monoclinic HfO₂(-111), with 2.3 terminal OH and 2.3 bridging OH per nm²", "note": "", "r²SCAN": 537.64, "HSE06": 537.62, "PBEsol": 537.64}, {"member": "amorphous SiO₂ with 4.1 OH per nm²", "note": "", "r²SCAN": 539.19, "HSE06": 539.2, "PBEsol": 539.16}], "agreement": {"margin": 0.1, "all methods": {"on_each_member's_sign": {"agree": 2, "disagree": 0}, "on_each_pair's_order": {"agree": 1, "disagree": 0}}, "HSE06 against r²SCAN": {"on_each_member's_sign": {"agree": 2, "disagree": 0}, "on_each_pair's_order": {"agree": 1, "disagree": 0}, "mean_difference": -0.005, "mean_absolute_difference_as_percent_of_the_mean_size": 0.0, "mean_absolute_difference_in_changes_between_members_as_percent_of_their_mean_size": 1.9}, "PBEsol against r²SCAN": {"on_each_member's_sign": {"agree": 2, "disagree": 0}, "on_each_pair's_order": {"agree": 1, "disagree": 0}, "mean_difference": -0.015, "mean_absolute_difference_as_percent_of_the_mean_size": 0.0, "mean_absolute_difference_in_changes_between_members_as_percent_of_their_mean_size": 1.9}}}, {"quantity": "C 1s binding energy from the clean face's vacuum level, in eV", "methods_and_checks": ["Plane-wave PAW DFT in VASP 6.6.1, as the difference of total energies with and without a core hole, corrected on a surface for the hole's periodic images. Each functional takes the same structure, which r²SCAN+rVV10 in our DFT code relaxed, mostly from a learned potential's proposal. Each element's binding energies are tied to one measured line, so the functionals' agreement on their size shows little, and it's their changes between members that test them. The runs have a frozen core, and on our test molecules r²SCAN's 2p shifts of Al, Si, P and S were on average 6 to 7% larger than all-electron PySCF's, by up to 0.6 eV, and some metals' were off by as large a share or more. A small shift whose initial- and final-state parts nearly cancel can be off by a larger one. A member with unlike atoms of an element gives the sort that its note names. Unless the quantity names an element, that atom can be of another element from one member to the next, as the one that binds comes first. Outside metals each face has its own zero, its vacuum level, so a change of binding energy between faces includes that of their potentials, and spectra wouldn't show it as it stands. Members can differ in their site and coverage, and their own records have the known errors."], "members": [{"member": "hydroxylated monoclinic HfO₂(-111), with 2.3 terminal OH and 2.3 bridging OH per nm²", "note": "Its energy was slow to settle, probably as electrons drifted into a level that the hole pulls down, so every functional's value may include some or all of that transfer.", "r²SCAN": 292.17, "HSE06": 292.47, "PBEsol": 292.16}, {"member": "amorphous SiO₂ with 4.1 OH per nm²", "note": "", "r²SCAN": 292.79, "HSE06": 293.16, "PBEsol": 292.74}], "agreement": {"margin": 0.1, "all methods": {"on_each_member's_sign": {"agree": 2, "disagree": 0}, "on_each_pair's_order": {"agree": 1, "disagree": 0}}, "HSE06 against r²SCAN": {"on_each_member's_sign": {"agree": 2, "disagree": 0}, "on_each_pair's_order": {"agree": 1, "disagree": 0}, "mean_difference": 0.335, "mean_absolute_difference_as_percent_of_the_mean_size": 0.1, "mean_absolute_difference_in_changes_between_members_as_percent_of_their_mean_size": 11.3}, "PBEsol against r²SCAN": {"on_each_member's_sign": {"agree": 2, "disagree": 0}, "on_each_pair's_order": {"agree": 1, "disagree": 0}, "mean_difference": -0.03, "mean_absolute_difference_as_percent_of_the_mean_size": 0.0, "mean_absolute_difference_in_changes_between_members_as_percent_of_their_mean_size": 6.5}}}]}